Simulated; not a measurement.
{"formula": "Nd2CuO4", "space_group": "I4/mmm", "property": "dielectric response", "method": {"name": "r²SCAN finite displacements for the vibrations and the Born charges, by forces and Berry phases, and HSE06 perturbation theory for the electronic permittivity, at 0 K, in its magnetic order and averaged over that order's domains", "program": "our DFT code", "known_error": "In our tests of this method on magnetic insulators in which HSE06 gave a value, most of them with a U, the electronic permittivity was typically 5% from the measured one (12 crystals, whose mean errors reached 10%), and the static one typically 7% (15, many measured at room temperature, whose mean errors reached 21%), but no tested crystal had 4f in the core."}, "notes": ["Perturbation theory here doesn't take r²SCAN with spin, so the electronic permittivity is HSE06's, on the same structure.", "The indices and the reflectance, at normal incidence, hold well below the gap and above the vibrations, and the polarisability is by Clausius and Mossotti's relation. A single permittivity is a mean over directions, and the single index and the reflectance follow from the mean electronic permittivity. The principal indices are listed lowest first, and the birefringence is their spread.", "Tensors have x along a and y in the plane of a and b, and a Born tensor is that of the atom at its site's listed position, with a row for each direction of the field. An element's sites are numbered in the structure's order.", "The listed frequencies are harmonic, at Γ and transverse, with each degenerate set given once. Stability away from Γ wasn't calculated.", "The remaining notes are on the crystal's structure and ground state.", "Nd is calculated as trivalent, with its 4f electrons held in the core, so their moment and levels are left out. Its PAW file is pslibrary's, regenerated with an added f projector that was set by agreement with VASP.", "r²SCAN can choose the wrong magnetic order, or give one to a crystal that really has none."], "caution": "Some of these results are doubtful; see the notes after them.", "structure": {"cell": {"a": 3.949, "c": 12.267}, "sites": [["Nd", "4e", 0, 0, 0.351], ["Cu", "2a", 0, 0, 0], ["O", "4c", 0, 0.5, 0], ["O", "4d", 0, 0.5, 0.25]], "relaxed_in": "r²SCAN", "starting_structure": "a measured one from the Crystallography Open Database"}, "values": {"static_permittivity": 16.3, "electronic_permittivity": 4.72, "ionic_permittivity": 11.6, "refractive_index": 2.17, "principal_refractive_indices": [1.989, 2.257, 2.257], "birefringence": 0.268, "reflectance_below_the_gap": 0.136, "electronic_polarisability_Å3_per_formula_unit": 12.6, "static_permittivity_tensor": [[17.9, 0, 0], [0, 17.9, 0], [0, 0, 12.9]], "electronic_permittivity_tensor": [[5.09, 0, 0], [0, 5.09, 0], [0, 0, 3.96]], "born_charges_e": [{"site": "Nd", "mean": 4.0, "tensor": [[4.06, 0, 0], [0, 4.06, 0], [0, 0, 3.9]]}, {"site": "Cu", "mean": 2.03, "tensor": [[2.79, 0, 0], [0, 2.79, 0], [0, 0, 0.52]]}, {"site": "O1", "mean": -2.39, "tensor": [[-2.06, 0, 0], [0, -3.24, 0], [0, 0, -1.87]]}, {"site": "O2", "mean": -2.63, "tensor": [[-2.8, 0, 0], [0, -2.8, 0], [0, 0, -2.29]]}], "infrared_active_frequencies_cm-1": [123, 135, 274, 292, 364, 488, 511], "permittivity_that_each_adds": [2.23, 0.53, 2.31, 4.28, 1.09, 0.97, 0.16], "other_optical_frequencies_cm-1": [124, 231, 273, 347, 513], "highest_polar_longitudinal_frequency_cm-1": 623}, "measured": ["The measured static permittivity is 19.3, in the basal plane, at 300 K, by infrared reflectance, on a single crystal (Herr et al., Physical Review B, 1991).", "A static permittivity can change greatly with temperature where a phonon is soft.", "Measured: highest zone-centre phonon 510 cm⁻¹ (single crystal, 300 K, infrared reflectance).", "Measured: highest zone-centre phonon 511 cm⁻¹ (tetragonal T' structure, single crystal, infrared reflectivity)."], "ground_state": {"method": "r²SCAN", "program": "our DFT code", "energy_above_hull_meV_per_atom": 0, "magnetic_order_without_4f_moments": "antiferromagnetic"}, "notes_on_the_results": {"notes": ["Of the 11.6 that the ions add to the mean permittivity, 4.28 comes from the vibration at 292 cm⁻¹ (kinetic energy 80% O and 18% Cu), 2.31 from that at 274 cm⁻¹ (84% O) and 2.23 from that at 123 cm⁻¹ (53% Cu, 26% O and 22% Nd). The polar vibrations' mean frequency, weighted by what each adds and taken over inverse squares, is 207 cm⁻¹.", "The lowest optical vibration's kinetic energy is 53% Cu, 26% O and 22% Nd, and the highest one's 99% O.", "Where the gap without exact exchange is narrow or closed, as it is here, HSE06's electronic permittivity can be far off.", "Whether it has a gap depends on its magnetic state, since it is a metal in at least one other that was tried.", "The structure's symmetry forbids piezoelectricity.", "For comparison, the crystal was relaxed again and calculated wholly in PBEsol, with a U of 7 eV on Cu. Its volume there is 1.4% smaller. Its gap on the k-mesh is then 0.31 eV. That gives a mean electronic permittivity of 6.92 and a static one of 19.1, with the lowest vibration at 122 cm⁻¹. That relaxation, and any run in PBEsol with phonons or Berry phases, count in this record's times, but not in its values.", "The remaining notes are on the crystal's structure and ground state.", "Learned potentials relaxed some other structures of this formula and put them higher, and DFT didn't calculate them, so one may still be lower.", "Without a U, the gap in r²SCAN of a compound with moments on an open d shell can be several times too narrow."]}, "run_times": {"this_property": ["Our DFT code, r²SCAN finite-difference Γ-point phonons with their ground state (14 atoms, 128 k-points, spin-polarised): 8.8 min on 16 vCPUs (AMD EPYC).", "Our DFT code, r²SCAN single point with Berry-phase polarisation, 10 runs (14 atoms, 7×7×7 k-mesh, spin-polarised): 16 to 56 s each on 16 vCPUs (AMD EPYC), summing to 6.0 min.", "Our DFT code, HSE06 single point (14 atoms, 48 k-points, spin-polarised): 3.7 min on 16 vCPUs (AMD EPYC).", "Our DFT code, HSE06 DFPT permittivity and Born charges with their ground state (14 atoms, 48 k-points, spin-polarised): 15 min on 32 vCPUs (AMD EPYC).", "Our DFT code, PBEsol+U single point, 6 runs (14 atoms, spin-polarised): from 9 s (36 k-points, light settings) to 29 s (256 k-points) on 4 vCPUs (AMD EPYC), summing to 98 s.", "Our DFT code, PBEsol+U search for the lowest filling of the orbitals, 2 runs (14 atoms, 3×3×3 k-mesh, spin-polarised, light settings): 8 to 11 s each on 4 vCPUs (AMD EPYC).", "Our DFT code, PBEsol+U relaxation (14 atoms, 120 k-points, spin-polarised, 6 steps): 28 s on 16 vCPUs (AMD EPYC).", "Our DFT code, PBEsol+U single point with band energies, 3 runs (14 atoms, 200 k-points, spin-polarised): from 10 s (bands at 33 k-points) to 17 s (bands at 128 k-points) on 16 vCPUs (AMD EPYC), summing to 38 s.", "Our DFT code, PBEsol+U DFPT Γ-point phonons, permittivity and Born charges with their ground state (14 atoms, 200 k-points, 800-point k-mesh for the field's response in a reduced basis, spin-polarised): 15 min on 16 vCPUs (AMD EPYC).", "Together these used 17 vCPU-hours."]}}